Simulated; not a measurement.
{"formula": "RbLuFeO3", "space_group": "Cmcm", "property": "relaxed structure and formation energy", "method": {"name": "r²SCAN+U (U = 2.5 eV on Fe)", "program": "dft", "known_error": "On oxides and halides with a U in our tests, it missed measured formation enthalpies by 0.03 eV per atom and volumes by 1% on average. Its competing phases and elements may have used any of our builds. Put on one zero, their energies agreed within 0.13 meV per atom in nine of ten, but about one magnetic run in fifty ended in another state."}, "notes": ["DFT took every step of the relaxation. No distortion of lower symmetry was looked for, except any that an order of spins or orbitals brings, so the crystal may be unstable against one.", "The hull is built from a list of measured and predicted phases of these elements, in the same method. Most of those were relaxed by a learned potential and then loosely by DFT, which in a few left the potential's cell as it was.", "The energies of the metals with a U, and of O₂, F₂ and Cl₂, each have a shift that is fitted to measured formation enthalpies.", "A label such as O1 counts that element's sites, in the structure's order.", "The formation energy is relative to bcc Rb, hcp Lu (ferromagnetic in r²SCAN, unlike the real metal; the moments lower that metal by about 25 meV per Lu atom), Fe's fitted energy and O₂'s fitted energy.", "Our list of phases has no other structure of this formula, so none was compared.", "Its gap is called direct or indirect in the zone of the magnetic cell, which is twice as large as the crystal's primitive cell and folds its bands.", "In our tests on oxides, the gap in r²SCAN with a U missed measured ones by 0.5 eV on average, and was about as often too wide as too narrow.", "r²SCAN+U can choose the wrong magnetic order, or give one to a crystal that really has none."], "caution": "Some of these results are doubtful; see the notes after them.", "values": {"formation_energy_eV_per_atom": -2.363, "energy_above_hull_meV_per_atom": 198, "band_gap_eV": 1.84, "gap_is_direct": true, "least_direct_gap_eV": 1.84, "density_g_per_cm3": 6.03, "volume_Å3_per_atom": 16.71, "magnetic_order": "antiferromagnetic", "kind_of_order_is_decided_in_this_method": true, "net_moment_μB_per_formula_unit": 0.0, "dimensions_of_bonding": 3, "is_polar": false, "nearest_neighbours_Å": {"Fe–O": 1.96, "Lu–O": 2.25, "Rb–O": 2.96}, "neighbours": {"Rb": "8 O (2 at 2.96, 2 at 3.17 and 4 at 3.26 Å)", "Lu": "6 O (4 at 2.25 and 2 at 2.31 Å) and 4 Fe at 2.88 Å [LuO₆ octahedron, angles 79 to 101°]", "Fe": "4 O (2 at 1.96 and 2 at 2.03 Å) and 4 Lu at 2.88 Å [FeO₄ tetrahedron, angles 103 to 128°]", "O1": "2 Fe at 2.03 Å (118° apart), 2 Lu at 2.31 Å and 2 Rb at 2.96 Å", "O2": "1 Fe at 1.96 Å, 2 Lu at 2.25 Å and 3 Rb (1 at 3.17 and 2 at 3.26 Å)"}, "shortest_distances_of_other_pairs_Å": {"Rb–Fe": 3.45, "Rb–Rb": 3.47, "Lu–Lu": 3.47, "Fe–Fe": 3.47}, "lowest_mixture_of_other_formulas": [{"formula": "RbFeO2", "space_group": "Pbca", "share_of_atoms": 0.444, "formation_energy_eV_per_atom": -1.784, "structure_is_from": "the Materials Project"}, {"formula": "Lu2O3", "space_group": "Ia-3", "share_of_atoms": 0.278, "formation_energy_eV_per_atom": -3.949, "structure_is_from": "the Materials Project"}, {"formula": "RbLuO2", "space_group": "R-3m", "share_of_atoms": 0.222, "formation_energy_eV_per_atom": -3.02, "structure_is_from": "the Materials Project"}, {"formula": "Fe", "share_of_atoms": 0.056}], "energy_above_that_mixture_meV_per_atom": 198, "lower_form_from_a_second_start": {"space_group": "Cmcm", "cell": {"a": 3.486, "b": 13.255, "c": 8.92}, "sites": [["Rb", "4c", 0, 0.3018, 0.25], ["Lu", "4a", 0, 0, 0], ["Fe", "4c", 0, 0.5805, 0.25], ["O", "4c", 0, 0.9858, 0.25], ["O", "8f", 0, 0.3956, 0.5402]]}}, "structure": {"cell": {"a": 3.475, "b": 12.858, "c": 8.977}, "sites": [["Rb", "4c", 0, 0.2699, 0.25], ["Lu", "4a", 0, 0, 0], ["Fe", "4c", 0, 0.5385, 0.25], ["O", "4c", 0, 0.9567, 0.25], ["O", "8f", 0, 0.3952, 0.5539]], "relaxed_in": "r²SCAN+U (U = 2.5 eV on Fe)", "before_relaxation": {"source": "a calculated one from the Open Quantum Materials Database", "space_group": "Cmcm", "cell": {"a": 3.459, "b": 12.582, "c": 8.888}, "sites": [["Rb", "4c", 0, 0.2688, 0.25], ["Lu", "4a", 0, 0, 0], ["Fe", "4c", 0, 0.5393, 0.25], ["O", "4c", 0, 0.955, 0.25], ["O", "8f", 0, 0.3926, 0.5516]]}}, "notes_on_the_results": {"notes": ["Through its 6 O, Lu shares edges with 2 Lu and 4 Fe, and corners with 2 Lu (Lu–O–Lu 152°). Through its 4 O, Fe shares edges with 4 Lu, and corners with 2 Fe (Fe–O–Fe 118°). That count leaves out Rb.", "Started from a learned potential's guess instead, DFT relaxes the crystal into another form, with space group Cmcm and 17.17 Å³ per atom, which is 61 meV per atom lower, and which the energy above the hull doesn't count. That form is antiferromagnetic, with moments of up to 3.13 μB within atomic spheres.", "Neighbours in that form: Rb has 8 O (2 at 2.87, 2 at 3.00 and 4 at 3.66 Å), 2 Fe at 3.41 Å and 2 Rb at 3.49 Å [1 more O at 4.19 Å]. Lu has 6 O (2 at 2.24 and 4 at 2.25 Å) [LuO₆ octahedron, angles 79 to 101°]. Fe has 4 O (2 at 1.90 and 2 at 2.15 Å, the nearest two 161° apart) [FeO₄, with angles of 96, 108 and 161°]. O1 has 2 Fe at 2.15 Å, 2 Lu at 2.24 Å and 2 Rb at 3.00 Å. O2 has 1 Fe at 1.90 Å, 2 Lu at 2.25 Å and 3 Rb (1 at 2.87 and 2 at 3.66 Å). The shortest Lu–Fe distance is 3.02 Å, Lu–Lu 3.49 Å, Fe–Fe 3.49 Å and Rb–Lu 3.86 Å.", "The other values and the later notes are of the crystal, and not of that form.", "The lowest calculated mixture of competing phases rests on the fitted energy of Fe, with which that metal's compounds are usually off by 0.1 eV for each of its atoms, and seldom by over 0.3. Alloys and other metal-rich compounds of Fe are left out in r²SCAN+U, and one of them might lower the mixture.", "Occupations of the d shells' natural orbitals, out of 1 for each spin, with U = 2.5 eV on Fe: Fe, majority 1.00, 0.99, 0.98 × 3 and minority 0.95, 0.12 × 2, 0.10, 0.07.", "The electrons with a U may settle in several states, and this is the lowest that a search found in this cell."]}, "run_times": {"relaxation_and_ground_state": ["The learned potential PET-OMat, first guess at the structure, which DFT may not use (12 atoms): 7 s on 4 vCPUs (AMD EPYC).", "r²SCAN+U single point, 31 runs: from 20 s (12 atoms, 48 k-points, light settings) to 49 s (24 atoms, 24 k-points, spin-polarised, light settings) on 4 vCPUs (Intel Xeon), summing to 16 min.", "r²SCAN+U single point, 9 runs (spin-polarised): from 8 s (12 atoms, 270 k-points) to 54 s (24 atoms, 108 k-points) on 16 vCPUs, summing to 4.5 min.", "r²SCAN+U search for the lowest filling of the orbitals, 4 runs (spin-polarised, light settings): from 33 s (24 atoms, 8 k-points) to 2.0 min (12 atoms, 20 k-points) on 4 vCPUs (Intel Xeon), summing to 5.1 min.", "r²SCAN+U relaxation, 4 runs (spin-polarised): from 10 s (12 atoms, 81 k-points, 6 steps) to 18 s (24 atoms, 24 k-points, 5 steps) on 16 vCPUs, summing to 52 s.", "r²SCAN+U single point with band energies, 2 runs (24 atoms, 108 k-points, spin-polarised): 76 s (bands at 86 k-points) and 78 s (bands at 20 k-points) on 16 vCPUs (Intel Xeon).", "Together these used 3.5 vCPU-hours."]}}